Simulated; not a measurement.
{"formula": "TiIrAu", "space_group": "Cmcm", "property": "orbital make-up of the electronic states", "method": {"name": "r²SCAN, with Löwdin's projections of the states", "program": "our DFT code", "known_error": "In our tests on 61 crystals, our DFT code and VASP agreed within 0.05 eV on a centre and 1 point on a share nine times in ten, but another choice of orbitals often changes a share by 10 to 60% of itself, and typically moves a centre by 0.1 eV, or by 0.3 for an early metal's d and 0.7 for a metal's p."}, "notes": ["Our DFT code projects the states on free atoms' orbitals, made orthogonal by Löwdin's method, and our own script averages over energy, so counts and shares are approximate.", "A shell's centre is the mean energy of the middle 80% of its filled states, over all its element's atoms, and its marks are the means around their 10% and 90% points. Its count includes its share of the bonds, so a formally empty shell has one too.", "Energies are from the Fermi level, and states are counted down to −12 eV, or −17 for Ti 3d. A shell may have gaps between its marks, so its centre is a mean and needn't be a level. Weight in a distant band can pull a mark far out, and the centre too.", "Densities of states are of both spins, and are converged to about 5%, except beside narrow peaks and in dips. Those at the Fermi level are averaged over about 0.1 eV, so beside a steep edge they take in its tail.", "The rest of the states lies in shells that aren't named, such as most elements' outer s, or in no orbital, as between the atoms. Most metals' empty p shells aren't projected on, so their neighbours' counts and shares take in part of that weight.", "These states are calculated without spin–orbit coupling, which would split Au 5d and Ir 5d."], "values": {"filled_shells": {"Ti 3d": {"electrons_per_atom": 2.8, "centre_eV": -2.51, "lower_mark_eV": -5.5, "upper_mark_eV": -0.5}, "Ir 5d": {"electrons_per_atom": 8.0, "centre_eV": -3.2, "lower_mark_eV": -5.4, "upper_mark_eV": -1.2}, "Au 5d": {"electrons_per_atom": 9.7, "centre_eV": -4.96, "lower_mark_eV": -6.8, "upper_mark_eV": -2.6}}, "states_at_the_fermi_level_per_eV_per_atom": 0.37, "mean_states_per_eV_per_atom_in_ranges_from_the_fermi_level": {"−1.5 to 0 eV": 0.7, "−0.3 to 0 eV": 0.44, "0 to 0.3 eV": 0.36, "0 to 1.5 eV": 0.8}, "shares_at_the_fermi_level_percent": {"Ti 3d": 46, "Ir 5d": 18, "Au 5d": 5, "the rest": 32}, "states_at_the_fermi_level_per_eV_per_atom_of_its_element": {"Ti 3d": 0.52, "Ir 5d": 0.2, "Au 5d": 0.051}}, "structure": {"cell": {"a": 2.99, "b": 14.368, "c": 4.412}, "sites": [["Ti", "4c", 0, 0.0907, 0.25], ["Ir", "4c", 0, 0.4395, 0.25], ["Au", "4c", 0, 0.7716, 0.25]], "relaxed_in": "r²SCAN", "starting_structure": "a calculated one from the Alexandria database"}, "ground_state": {"method": "r²SCAN", "program": "our DFT code", "energy_above_hull_meV_per_atom": 77, "magnetic_order": "none"}, "notes_on_the_results": {"notes": ["Within 1.5 eV of the Fermi level the density of states, per eV and atom and averaged over about 0.1 eV, is highest (1.51) at +0.85 eV. Within 1.5 eV of the Fermi level it is lowest (0.33) at +0.35 eV."]}, "run_times": {"this_property": ["Our DFT code, r²SCAN single point with density of states (6 atoms, 1,152 k-points, 7,260-point k-mesh for the density of states): 39 s on 16 vCPUs (Intel Xeon)."]}}